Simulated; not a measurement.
{"formula": "Sr2CuRuO6", "space_group": "C2/m", "property": "refractive index and optical absorption", "method": {"name": "r²SCAN by independent particles, moved to HSE06's gap, without excitons, local fields, phonons or spin–orbit coupling", "program": "dft", "known_error": "We have no test on magnets, and in our tests on 54 other crystals with direct gaps over 1.2 eV, it missed the refractive index measured below the gap by 3% on average."}, "notes": ["The onsets share the error of HSE06's gap. In our tests on 44 magnetic insulators of 3d metals, HSE06 missed the measured gap, mostly an edge of absorption, by 0.7 eV on average, and was usually too wide.", "The remaining notes are on the crystal's structure and ground state.", "r²SCAN binds monovalent Cu in oxides too weakly against divalent Cu and the metal, by about 0.1 eV for each Cu atom in our test against measurement. So it makes Cu₂O unstable against CuO and Cu, though the real one is stable.", "r²SCAN can choose the wrong magnetic order, or give one to a crystal that really has none."], "caution": "Some of these results are doubtful; see the notes after them.", "values": {"refractive_index_at_long_wavelengths": 3.43, "electronic_permittivity": 11.8, "refractive_index_at_589_nm": 2.71, "refractive_index_at_589_nm_by_polarisation": {"along b": 1.96, "at 6° from c": 2.43, "nearly perpendicular to the bc plane": 3.54}, "birefringence_at_long_wavelengths": 0.401, "birefringence_at_589_nm": 1.575, "abbe_number": null, "onset_of_direct_absorption_at_1_per_μm_eV": 1.42, "onset_above_band_gap_eV": 0.07, "onset_of_direct_absorption_at_10_per_μm_eV": 1.47, "direct_absorption_at_589_nm_per_μm": 27, "efficiency_of_an_ideal_solar_cell_0.5_μm_thick_by_direct_absorption_percent": 31.0}, "structure": {"cell": {"a": 9.551, "b": 5.498, "c": 5.587, "beta": 125.78}, "sites": [["Sr", "4i", 0.2506, 0, 0.7489], ["Cu", "2a", 0, 0, 0], ["Ru", "2d", 0, 0.5, 0.5], ["O", "4i", 0.2519, 0, 0.1955], ["O", "8j", 0.0297, 0.254, 0.2849]], "relaxed_in": "r²SCAN", "starting_structure": "a calculated one from the Open Quantum Materials Database"}, "ground_state": {"method": "r²SCAN", "program": "dft", "energy_above_hull_meV_per_atom": 31, "magnetic_order": "antiferromagnetic", "kind_of_order_is_decided_in_this_method": false}, "notes_on_the_results": {"notes": ["Every transition is moved up by 1.05 eV, which makes the least direct gap 1.42 eV, as in HSE06. The band gap in HSE06 is 1.35 eV, and without phonons nothing is absorbed between the two.", "The transition across r²SCAN's least direct gap is weak: its Kane energy 2|p|²/m is 0.04 eV, as a mean over polarisations. No transition at that point up to 3.0 eV higher has a mean Kane energy of 1 eV. But absorption is strong just above that gap, so the transition across the least direct gap doesn't describe the edge.", "The polarisations' onsets lie close together: their spread, from where one reaches 1 per μm to where all do, is 0.04 eV.", "Up to 8 eV, the mean ε₂, smoothed by 0.1 eV, has peaks of 22 at 1.8 eV, 14 at 2.7 eV, 6.9 at 4.0 eV and 4.4 at 5.8 eV.", "Light of 589 nm lies above the direct gap, so the index there is the real part of a complex one, which we haven't tested and which can change fast with the wavelength. The mean index rises by 0.0887 from 656 to 486 nm, for an Abbe number of 19.7, which doesn't count, since the crystal absorbs at or near those wavelengths.", "Sunlight (AM1.5G) offers 34.8 mA/cm² above the band gap of 1.35 eV, of which a film 500 nm thick on a mirror, with no reflection at its front, absorbs 32.1 by direct transitions. With only the radiative loss of a perfect absorber with that gap, a film's efficiency would be 31.0%. That is as uncertain as the absorption near the edge.", "The shift exceeds the gap that it corrects, so the strength of the absorption near the edge is uncertain. Where that absorption is strong, the index is uncertain too, even at long wavelengths. In a magnet one shift for all transitions is crude, and those within an ion's own shell, which colour many such crystals, are missing. Its magnetic order, with its orbitals, has less symmetry than the given structure, and so adds to any difference between polarisations. Domains, or warmth, would average that part out.", "HSE06 can hold up moments and open a false gap in a compound of a 4d or 5d metal that is really a metal, as many ruthenates and molybdates are.", "The remaining notes are on the crystal's structure and ground state.", "The crystal's relaxation began in space group P-1 with 10 atoms in the primitive cell, and ended within 0.03 Å of the higher symmetry of space group C2/m.", "The magnetic order is undecided, since the lowest states are too close to rank with confidence.", "In its magnetic order, a distortion shifts atoms by up to 0.07 Å, which is averaged out in the structure that is given.", "Without a U, the gap in r²SCAN of a compound with moments on an open d shell can be several times too narrow.", "The ground state leaves out spin–orbit coupling, which is strong on Ru, and can change or remove the moments, and with them the order and any gap."]}, "run_times": {"this_property": ["HSE06 single point with band energies (20 atoms, 32 k-points, bands at 4 k-points, spin-polarised): 73 s on 16 vCPUs (AMD EPYC).", "r²SCAN single point with independent-particle optics (20 atoms, 168 k-points, 84-point k-mesh for the optics, 176 bands, k·p interpolation between the k-points, spin-polarised): 92 s on 16 vCPUs (AMD EPYC).", "r²SCAN single point with independent-particle optics (20 atoms, 168 k-points, 1 k-point for the optics, 53 empty bands, spin-polarised): 2.1 min on 16 vCPUs (AMD EPYC).", "Together these used 77 vCPU-minutes."]}}